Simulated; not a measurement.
{"formula": "FeTi4(PO4)6", "space_group": "C2", "property": "band gap", "method": {"name": "HSE06, without phonons or spin–orbit coupling", "program": "dft", "known_error": "In our tests on 44 magnetic insulators of 3d metals, HSE06 missed the measured gap, mostly an edge of absorption, by 0.7 eV on average, and was usually too wide."}, "notes": ["Whether the gap is direct is left open, since the calculated cell is nearly 2 copies of a smaller one, whose bands it folds together.", "Excitations within a partly filled d shell can absorb light far below this gap.", "The remaining notes are on the crystal's structure and ground state.", "r²SCAN+U can choose the wrong magnetic order, or give one to a crystal that really has none.", "With a U, an order of the d orbitals can distort a crystal far more than it really does."], "caution": "The crystal's structure or ground state is in some doubt; see the notes after the results.", "values": {"band_gap_eV": 2.92, "gap_type": null, "least_direct_gap_eV": null, "sizes_of_the_largest_moments_within_atomic_spheres_μB": {"Fe": 3.56}}, "structure": {"cell": {"a": 14.833, "b": 8.56, "c": 14.857, "beta": 109.3}, "sites": [["Fe", "4c", 0.1231, 0, 0.3732], ["Ti", "4c", 0.0522, 0.999, 0.1581], ["Ti", "4c", 0.0567, 0.5, 0.6677], ["Ti", "4c", 0.1957, 0.0016, 0.5843], ["Ti", "4c", 0.1957, 0.4991, 0.089], ["P", "2a", 0, 0.2886, 0], ["P", "2b", 0, 0.7885, 0.5], ["P", "4c", 0.102, 0.1381, 0.7432], ["P", "4c", 0.1088, 0.6501, 0.2558], ["P", "4c", 0.1438, 0.3571, 0.4998], ["P", "4c", 0.1448, 0.8548, 0.0007], ["P", "4c", 0.2475, 0.2111, 0.2579], ["O", "4c", 0.0098, 0.0511, 0.7415], ["O", "4c", 0.0134, 0.5879, 0.2573], ["O", "4c", 0.0167, 0.1835, 0.0886], ["O", "4c", 0.0383, 0.6895, 0.5888], ["O", "4c", 0.0554, 0.8874, 0.9131], ["O", "4c", 0.0679, 0.4176, 0.4113], ["O", "4c", 0.0792, 0.8961, 0.4853], ["O", "4c", 0.0843, 0.313, 0.7429], ["O", "4c", 0.0866, 0.3887, 0.0095], ["O", "4c", 0.1059, 0.8307, 0.2589], ["O", "4c", 0.1199, 0.0839, 0.6514], ["O", "4c", 0.1205, 0.3943, 0.5892], ["O", "4c", 0.1274, 0.5917, 0.1678], ["O", "4c", 0.1296, 0.9277, 0.0897], ["O", "4c", 0.1524, 0.1776, 0.4871], ["O", "4c", 0.1568, 0.6797, 0.0103], ["O", "4c", 0.1603, 0.1151, 0.2623], ["O", "4c", 0.1734, 0.5984, 0.7424], ["O", "4c", 0.1855, 0.0944, 0.8299], ["O", "4c", 0.1918, 0.6037, 0.3463], ["O", "4c", 0.2219, 0.3128, 0.17], ["O", "4c", 0.2241, 0.813, 0.6512], ["O", "4c", 0.2325, 0.9293, 0.9888], ["O", "4c", 0.2432, 0.4313, 0.5124]], "relaxed_in": "r²SCAN+U (U = 2.5 eV on Fe and 1.4 eV on Ti)", "starting_structure": "a calculated one from the Materials Project"}, "ground_state": {"method": "r²SCAN+U", "program": "dft", "energy_above_hull_meV_per_atom": 0, "band_gap_eV": 2.26, "magnetic_order": "ferromagnetic", "kind_of_order_is_decided_in_this_method": false}, "notes_on_the_results": {"notes": ["The remaining notes are on the crystal's structure and ground state.", "The crystal's relaxation began in space group R32 with 70 atoms in the primitive cell, and didn't keep that symmetry.", "The magnetic order is undecided, since the lowest states are too close to rank with confidence."]}, "run_times": {"this_property": ["HSE06 single point with band energies (70 atoms, 9 k-points, bands at 5 k-points, spin-polarised): 5.2 min on 32 vCPUs (Intel Xeon)."]}}